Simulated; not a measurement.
{"formula": "Ta2V3Cr", "space_group": "R-3m", "property": "Bader charges", "method": {"name": "r²SCAN, with Bader's analysis of the density", "program": "our DFT code", "known_error": "In our tests on over 100 crystals, our DFT code's and VASP's mean charges of an element differed by 0.01 e in the median, and by about 0.3 e at most, in perchlorates, where our DFT code's match a calculation with all the electrons."}, "notes": ["A Bader charge is not an oxidation state: in a salt it's usually smaller, and in an alloy it also counts how the atoms share the space.", "Our own script averages the atoms' charges, and gives any maximum of the density on a bond between two like atoms of a non-metal or metalloid to those atoms.", "Electrons between the atoms, as in an electride, count as an atom's unless the density has a maximum there.", "The values leave out spin–orbit coupling."], "structure": {"cell": {"a": 5.021, "c": 12.039}, "sites": [["Ta", "6c", 0, 0, 0.3748], ["V", "9d", 0.5, 0, 0.5], ["Cr", "3a", 0, 0, 0]], "relaxed_in": "r²SCAN", "starting_structure": "a calculated one from the Alexandria database"}, "values": {"mean_charges_e": {"Ta": 0.34, "V": 0.05, "Cr": -0.85}, "mean_basin_volumes_Å3": {"Ta": 17.3, "V": 12.6, "Cr": 15.1}}, "ground_state": {"method": "r²SCAN", "program": "our DFT code", "energy_above_hull_meV_per_atom": 0, "magnetic_order": "none"}, "run_times": {"this_property": ["Our DFT code, r²SCAN single point with Bader charges (6 atoms, 1,024 k-points): 31 s on 4 vCPUs (AMD EPYC)."]}}